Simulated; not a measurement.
{"formula": "LiTlPo", "space_group": "P4/nmm", "property": "relaxed structure and formation energy", "method": {"name": "r²SCAN+rVV10", "program": "our DFT code", "known_error": "On compounds with a large volume per atom in our tests, it missed measured formation enthalpies by 0.06 eV per atom and volumes by 1.7% on average."}, "notes": ["A learned potential took the relaxation's first steps, and DFT finished it. No distortion of lower symmetry was looked for, except any that an order of spins or orbitals brings, so the crystal may be unstable against one.", "The values with spin–orbit coupling rest on a further run, with no atom moved. All the others leave it out. In our tests on six compounds, our DFT code and VASP differed by 0.01 eV per atom on average in the coupling's effect on the formation energy.", "The hull is built from a list of measured and predicted phases of these elements, in the same method. Most of those were relaxed by a learned potential and then loosely by DFT, which in a few left the potential's cell as it was.", "Without spin–orbit coupling, which lowers free atoms of Tl, Pb, Bi and Po, the cohesive energy is too high.", "The density takes Po's mass number as 209.", "Our list of phases has no other structure of this formula, so none was compared.", "Nearly all the compounds of Po from which the hull is built are copies of like elements' compounds, so a missing competing phase is likelier than usual.", "Polonium has no stable isotope, so this crystal is radioactive.", "Its two gaps alone don't show whether spin–orbit coupling has inverted the bands.", "Without spin–orbit coupling, the gap in r²SCAN+rVV10 of a compound of Pb, Bi or Po can be far wider than the real one, as it is in PbTe and Bi₂Te₃.", "With spin–orbit coupling a gap in r²SCAN+rVV10 is usually too narrow, unless the bands are inverted, so it needn't be nearer the real one than the gap without."], "structure": {"origin_choice": 2, "cell": {"a": 4.886, "c": 7.477}, "sites": [["Li", "2a", 0.75, 0.25, 0], ["Tl", "2c", 0.25, 0.25, 0.3328], ["Po", "2c", 0.25, 0.25, 0.7862]], "relaxed_in": "r²SCAN+rVV10", "before_relaxation": {"source": "a guess, made by putting other elements into another crystal's structure, with its cell estimated from like compounds, by learned potentials and a fit to DFT's volumes", "space_group": "P4/nmm", "origin_choice": 2, "cell": {"a": 4.947, "c": 7.707}, "sites": [["Li", "2a", 0.75, 0.25, 0], ["Tl", "2c", 0.25, 0.25, 0.3422], ["Po", "2c", 0.25, 0.25, 0.7944]]}}, "values": {"formation_energy_eV_per_atom": -0.599, "energy_above_hull_meV_per_atom": 8, "cohesive_energy_eV_per_atom": 2.74, "band_gap_eV": 0.99, "gap_is_direct": false, "least_direct_gap_eV": 1.53, "density_g_per_cm3": 7.82, "volume_Å3_per_atom": 29.74, "magnetic_order": "none", "formation_energy_with_spin_orbit_eV_per_atom": -0.512, "band_gap_with_spin_orbit_eV": 0.61, "least_direct_gap_with_spin_orbit_eV": 1.01, "dimensions_of_bonding": 3, "is_polar": false, "nearest_neighbours_Å": {"Li–Po": 2.92, "Tl–Po": 3.39}, "neighbours": {"Li": "4 Po at 2.92 Å, 4 Li at 3.45 Å and 4 Tl at 3.49 Å [distorted cuboctahedron]", "Tl": "5 Po (1 at 3.39 and 4 at 3.57 Å) and 4 Li at 3.49 Å", "Po": "4 Li at 2.92 Å and 5 Tl (1 at 3.39 and 4 at 3.57 Å)"}, "lowest_mixture_of_other_formulas": [{"formula": "Li2Po", "space_group": "Fm-3m", "share_of_atoms": 0.5, "formation_energy_eV_per_atom": -0.981, "structure_is_by_analogy": true}, {"formula": "Tl2Po", "space_group": "P31m", "share_of_atoms": 0.5, "formation_energy_eV_per_atom": -0.234, "structure_is_by_analogy": true}], "energy_above_that_mixture_meV_per_atom": 8}, "notes_on_the_results": {"notes": ["The formation energy is relative to bcc Li, hcp Tl and simple cubic Po.", "The relaxed crystal is itself among the listed phases, one built by analogy with a form of LiTlTe.", "No moments survive from a start with parallel spins.", "The band gap is indirect, from a point near k = (0.4, 0, 0) to a point near k = (0.31, 0.31, 0.5). The least direct gap lies at a point near k = (0.38, 0, 0.41). Here k is in the reciprocal axes of the conventional cell."]}, "run_times": {"relaxation_and_ground_state": ["The learned potential PET-MAD, first guess at the structure, which DFT may not use (6 atoms): 15 s on 4 vCPUs (Intel Xeon).", "Our DFT code, r²SCAN+rVV10 single point, 2 runs (6 atoms): 4 s (36 k-points) and 23 s (75 k-points, spin-polarised) on 4 vCPUs.", "Our DFT code, r²SCAN+rVV10 relaxation, 3 runs (6 atoms): from 8 s (75 k-points, 2 steps) to 2.9 min (75 k-points, 23 steps) on 4 vCPUs, summing to 4.5 min.", "Our DFT code, r²SCAN+rVV10 single point with band energies, 4 runs (6 atoms, 75 k-points): from 6 s (bands at 44 k-points) to 13 s (bands at 54 k-points) on 4 vCPUs, summing to 32 s.", "Our DFT code, r²SCAN+rVV10+SOC single point with band energies (6 atoms, 36 k-points, bands at 15 k-points): 28 s on 4 vCPUs (AMD EPYC).", "Our DFT code, r²SCAN+rVV10+SOC single point with band energies (6 atoms, 36 k-points, with a search for the band edges over many further k-points): 2.6 min on 16 vCPUs (Intel Xeon).", "Together these used 66 vCPU-minutes."]}}